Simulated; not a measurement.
{"material": "amorphous SiO₂/largely crystalline HfO₂ with an oxide layer of 50% Po and 50% Ti", "family": "dipole layers between amorphous silica and largely crystalline hafnia", "design": {"dopant": "Po", "codopant": "Ti", "share": 50}, "added_cations_1e14_per_cm2": {"Po": 3.63, "Ti": 3.63}, "method": "Learned potentials made this structure. NEP89 quenched the two films, and PET-MAD relaxed them, and then, with every mass set to 25 u, melted the middle of the stack at 5000 K, held it at 3200 K for 4.5 ps, cooled it to 1400 K in 9 ps and then to 100 K, and relaxed it. r²SCAN at 500 eV (PAW, Γ point, dipole correction) then relaxed it for up to 12 steps, towards 0.12 eV/Å. Atoms tagged 0 stayed where the potentials put them, and those tagged 2 moved as one body. The undoped stacks' and crystalline oxides' values were calculated beforehand in the DFT code, with the same PAW files. A threshold shift is the vacuum step of a blank, which is the same stack with a layer of HfO₂, less this stack's.", "check_against_measurements": "This method missed its check: for six elements, differences between mean shifts were 0.32 V off, where 0.25 was allowed and predicting no change gives 0.44. That supports a large change's direction, and not its size. The other quantities are unchecked. No measured shift was compared for Po. Measured with Ti alone, in other stacks: about +0.25 V for 1 nm of its oxide (Maeng et al., Applied Physics Letters 96, 082905, 2010).", "limits": "There is no silicon channel, gate metal or fixed charge, and the layer was put at the interface by hand. The potentials have no explicit long-range electrostatics. PET-MAD's energies favour large dipoles more than r²SCAN's do, so it probably exaggerates differences between layers. The slab's free faces can set its gap. The melt's height is fixed by an assumed volume for each oxide, which the added thickness mostly repeats.", "note": "This is one small glass. Its step scatters from glass to glass by 0.6 to 1.2 V, depending on the layer, so only the mean of many is a prediction. A state's shares are as the DFT code divides it among the atoms, and another division would give other shares.", "zero_of_the_shifts": "The blank only adds HfO₂ to HfO₂, which should shift nothing, yet its vacuum step lies 0.26 ± 0.05 V from that of the stack with no layer, for an unknown cause. So the zero of these shifts is unsure by about that much, and those from the blank were mostly more negative than the measured ones.", "threshold_shift_of_all_cells_V": {"mean": -0.823, "standard_error": 0.069, "cells": 125, "mean_from_the_stack_with_no_layer": -0.55}, "r2SCAN": {"vacuum_step_hafnia_less_silica_eV": -2.866, "slab_gap_eV": 2.007, "highest_filled_state_shares": {"O": 0.95, "Si": 0.04, "Hf": 0.0, "Po": 0.01, "Ti": 0.0}, "lowest_empty_state_shares": {"O": 0.41, "Si": 0.01, "Hf": 0.06, "Po": 0.45, "Ti": 0.08}, "threshold_shift_V": 0.938, "largest_force_left_eV_per_angstrom": 0.115, "dopants": {"Po": {"effective_coordination_number": 3.19, "oxygen_bond_angstrom": 2.055, "share_of_its_oxygens_on_Si": 0.5, "share_of_its_oxygens_on_Hf": 0.33}, "Ti": {"effective_coordination_number": 4.03, "oxygen_bond_angstrom": 1.839, "share_of_its_oxygens_on_Si": 0.53, "share_of_its_oxygens_on_Hf": 0.27}}, "Si_O_Si_bridges": 42, "oxygens_on_one_Si": 14, "O_O_bonds": 0}, "structure_from_the_learned_potentials": {"cell_angstrom": [10.5, 10.5, 29.0], "elements": "O O O O Si O O Si Si Si O O Si O O O O Si Si O O O O O Si Si O Si O O O O O Si Si Si O Si Si Si Si O O O O O O Si O O O O O O O O O O Si Si Si O O Si O O Si O O O Si O O O O O Hf O O Hf O O O O Hf O O O O O O O Hf O Hf O Hf O O Hf O O Hf Hf Hf Hf O Hf Hf O O Hf O O Hf O O O O O O Hf Hf O Hf O O O O O Hf Hf Hf O O Hf O Hf O O Hf O O O O O O Po O Ti Ti O O O O O O O Ti O Po O Po O O Po Ti O", "tags": "101101000001100010010001011001010111111110001101100101011110111010010001211112222122122111112211122211121112211212122121211121121212222212211222111111111111111111111111", "positions_angstrom": [[2.434, 7.026, 10.104], [8.428, 9.501, 7.245], [1.198, 2.774, 9.466], [9.625, 9.494, 14.231], [6.46, 1.243, 5.769], [6.557, 2.576, 14.149], [7.334, 5.438, 5.486], [0.918, 10.482, 6.283], [5.293, 10.36, 8.014], [8.407, 6.592, 5.944], [3.147, 2.494, 5.852], [8.99, 7.553, 11.654], [7.498, 7.837, 11.103], [2.041, 4.934, 5.822], [6.105, 4.55, 7.736], [6.341, 0.931, 7.361], [5.132, 0.138, 9.605], [0.314, 2.493, 8.096], [7.405, 8.448, 7.941], [2.084, 9.488, 9.962], [0.814, 1.424, 7.006], [8.409, 8.034, 5.114], [5.873, 8.886, 7.552], [4.757, 5.336, 9.835], [0.693, 5.272, 6.69], [5.461, 1.78, 13.238], [6.104, 1.618, 11.736], [3.574, 0.929, 5.897], [9.287, 2.164, 8.489], [5.311, 2.759, 9.526], [3.861, 0.274, 7.373], [6.714, 8.928, 12.083], [2.281, 0.068, 5.385], [0.702, 9.4, 9.113], [8.965, 8.203, 15.061], [9.496, 2.991, 12.37], [2.437, 4.247, 13.979], [1.045, 6.626, 9.433], [9.031, 1.209, 9.885], [3.451, 4.031, 12.706], [2.624, 8.389, 11.113], [7.872, 6.982, 7.436], [10.147, 10.115, 5.334], [5.003, 0.852, 5.099], [9.022, 0.016, 11.396], [0.059, 7.918, 9.441], [0.218, 3.897, 7.355], [6.013, 1.422, 10.124], [3.315, 9.568, 12.146], [9.927, 5.966, 5.919], [1.153, 6.205, 7.918], [6.603, 6.477, 11.251], [7.592, 0.254, 5.108], [0.698, 6.258, 17.706], [3.555, 4.084, 7.863], [7.45, 0.954, 9.639], [4.585, 5.172, 12.47], [8.995, 2.508, 10.939], [1.24, 3.832, 10.687], [6.264, 4.364, 6.104], [5.015, 6.139, 11.207], [1.301, 8.083, 12.137], [0.551, 5.286, 10.283], [4.898, 4.13, 8.776], [10.238, 0.144, 9.438], [6.743, 2.852, 5.654], [3.355, 4.049, 6.237], [0.512, 3.454, 12.091], [0.94, 9.397, 7.487], [4.732, 4.597, 5.548], [8.635, 9.6, 5.636], [7.496, 8.378, 9.566], [4.563, 9.569, 22.086], [8.674, 6.053, 18.244], [0.666, 0.984, 19.726], [0.705, 4.251, 19.363], [9.81, 4.372, 17.574], [7.332, 0.822, 23.845], [2.034, 9.567, 21.88], [0.792, 2.569, 23.468], [7.332, 7.825, 23.857], [7.391, 8.419, 15.313], [7.332, 4.318, 23.852], [4.888, 4.323, 23.894], [4.556, 0.846, 18.77], [4.888, 7.817, 23.897], [4.567, 2.571, 22.081], [3.189, 7.882, 20.117], [8.471, 9.54, 18.354], [8.328, 4.305, 20.332], [0.582, 9.607, 18.084], [8.411, 0.871, 20.19], [6.037, 2.57, 23.474], [9.81, 9.568, 22.088], [4.339, 4.084, 18.279], [3.385, 5.979, 18.316], [7.224, 2.633, 19.718], [4.89, 0.822, 23.897], [7.283, 6.078, 21.896], [6.035, 9.569, 23.478], [3.194, 4.288, 20.21], [0.695, 7.76, 19.845], [9.614, 0.719, 18.463], [0.787, 6.07, 23.47], [1.826, 2.639, 19.852], [1.86, 9.583, 19.752], [2.78, 8.101, 16.711], [3.449, 7.819, 22.365], [6.031, 6.07, 23.478], [8.845, 2.656, 18.34], [5.651, 9.703, 18.199], [8.696, 7.821, 22.379], [5.964, 7.647, 19.637], [7.282, 9.571, 21.892], [7.299, 6.059, 19.793], [4.566, 6.071, 22.078], [10.144, 4.323, 23.899], [9.436, 1.841, 13.528], [2.085, 7.822, 23.844], [5.988, 4.628, 19.337], [9.812, 6.073, 22.084], [1.876, 6.037, 19.657], [7.004, 9.497, 19.758], [3.166, 0.815, 20.326], [3.452, 4.32, 22.362], [5.412, 7.002, 16.9], [2.755, 3.948, 11.238], [2.038, 2.572, 21.88], [2.216, 1.308, 15.584], [2.085, 4.316, 23.837], [4.346, 8.032, 18.264], [3.454, 0.82, 22.363], [8.7, 4.322, 22.377], [10.145, 0.821, 23.897], [9.814, 2.573, 22.085], [0.79, 9.567, 23.469], [8.48, 7.832, 20.223], [8.702, 0.821, 22.374], [2.085, 0.817, 23.833], [8.654, 4.168, 15.99], [9.747, 7.84, 18.417], [2.036, 6.076, 21.884], [10.143, 7.818, 23.901], [7.287, 2.575, 21.89], [9.093, 6.835, 14.232], [5.73, 2.449, 18.232], [4.083, 2.594, 13.138], [2.124, 6.354, 16.034], [5.953, 0.812, 20.175], [2.38, 3.146, 15.552], [6.036, 7.159, 15.247], [5.292, 0.242, 13.711], [9.829, 8.225, 16.407], [3.207, 9.825, 18.322], [8.666, 4.255, 12.99], [10.09, 0.936, 16.505], [1.167, 7.255, 14.546], [4.772, 7.901, 14.194], [7.616, 4.095, 14.51], [4.288, 7.61, 11.411], [8.212, 0.189, 13.142], [3.839, 3.896, 16.337], [0.975, 10.124, 15.91], [3.113, 2.419, 18.355], [0.956, 3.823, 16.462], [0.013, 6.618, 12.724], [4.893, 9.109, 12.826], [6.517, 5.488, 14.705]]}, "structure_after_r2SCAN": {"cell_angstrom": [10.5, 10.5, 29.0], "elements": "O O O O Si O O Si Si Si O O Si O O O O Si Si O O O O O Si Si O Si O O O O O Si Si Si O Si Si Si Si O O O O O O Si O O O O O O O O O O Si Si Si O O Si O O Si O O O Si O O O O O Hf O O Hf O O O O Hf O O O O O O O Hf O Hf O Hf O O Hf O O Hf Hf Hf Hf O Hf Hf O O Hf O O Hf O O O O O O Hf Hf O Hf O O O O O Hf Hf Hf O O Hf O Hf O O Hf O O O O O O Po O Ti Ti O O O O O O O Ti O Po O Po O O Po Ti O", "tags": "101101000001100010010001011001010111111110001101100101011110111010010001211112222122122111112211122211121112211212122121211121121212222212211222111111111111111111111111", "positions_angstrom": [[2.385, 6.986, 10.149], [8.428, 9.501, 7.245], [1.187, 2.77, 9.475], [9.582, 9.507, 14.137], [6.46, 1.243, 5.769], [6.556, 2.624, 14.12], [7.334, 5.438, 5.486], [0.918, 10.482, 6.283], [5.293, 10.36, 8.014], [8.407, 6.592, 5.944], [3.147, 2.494, 5.852], [8.943, 7.59, 11.653], [7.452, 7.885, 11.1], [2.041, 4.934, 5.822], [6.105, 4.55, 7.736], [6.341, 0.931, 7.361], [5.128, 0.14, 9.612], [0.314, 2.493, 8.096], [7.405, 8.448, 7.941], [2.084, 9.469, 9.943], [0.814, 1.424, 7.006], [8.409, 8.034, 5.114], [5.873, 8.886, 7.552], [4.744, 5.347, 9.836], [0.693, 5.272, 6.69], [5.457, 1.831, 13.208], [6.124, 1.618, 11.729], [3.574, 0.929, 5.897], [9.287, 2.164, 8.489], [5.302, 2.771, 9.552], [3.861, 0.274, 7.373], [6.686, 8.984, 12.095], [2.281, 0.068, 5.385], [0.694, 9.401, 9.098], [8.927, 8.23, 14.981], [9.47, 3.001, 12.348], [2.388, 4.301, 13.938], [1.009, 6.62, 9.425], [9.031, 1.205, 9.861], [3.416, 4.097, 12.673], [2.58, 8.388, 11.107], [7.872, 6.982, 7.436], [10.147, 10.115, 5.334], [5.003, 0.852, 5.099], [9.033, 0.018, 11.389], [0.039, 7.923, 9.443], [0.218, 3.897, 7.355], [6.013, 1.425, 10.106], [3.238, 9.585, 12.179], [9.927, 5.966, 5.919], [1.153, 6.205, 7.918], [6.556, 6.527, 11.276], [7.592, 0.254, 5.108], [0.695, 6.338, 17.626], [3.555, 4.084, 7.863], [7.449, 0.945, 9.637], [4.489, 5.294, 12.468], [8.971, 2.505, 10.927], [1.204, 3.842, 10.673], [6.264, 4.364, 6.104], [4.97, 6.202, 11.176], [1.252, 8.091, 12.13], [0.49, 5.288, 10.284], [4.898, 4.13, 8.776], [10.251, 0.15, 9.438], [6.743, 2.852, 5.654], [3.355, 4.049, 6.237], [0.492, 3.46, 12.087], [0.94, 9.397, 7.487], [4.732, 4.597, 5.548], [8.635, 9.6, 5.636], [7.473, 8.406, 9.569], [4.518, 9.675, 21.98], [8.642, 6.154, 18.143], [0.634, 1.094, 19.591], [0.675, 4.345, 19.287], [9.781, 4.478, 17.498], [7.287, 0.929, 23.739], [1.989, 9.674, 21.774], [0.747, 2.676, 23.362], [7.286, 7.932, 23.751], [7.351, 8.477, 15.236], [7.286, 4.424, 23.746], [4.843, 4.43, 23.788], [4.537, 0.948, 18.661], [4.843, 7.924, 23.791], [4.522, 2.678, 21.975], [3.165, 7.993, 20.003], [8.446, 9.634, 18.26], [8.308, 4.411, 20.223], [0.558, 9.706, 17.973], [8.379, 0.969, 20.08], [5.992, 2.676, 23.368], [9.765, 9.675, 21.982], [4.31, 4.185, 18.193], [3.365, 6.073, 18.238], [7.197, 2.748, 19.609], [4.844, 0.928, 23.791], [7.238, 6.184, 21.79], [5.99, 9.675, 23.372], [3.167, 4.376, 20.109], [0.673, 7.866, 19.746], [9.572, 0.818, 18.347], [0.741, 6.176, 23.364], [1.798, 2.735, 19.75], [1.836, 9.694, 19.64], [2.762, 8.191, 16.628], [3.403, 7.926, 22.259], [5.986, 6.177, 23.372], [8.82, 2.753, 18.242], [5.63, 9.798, 18.096], [8.65, 7.928, 22.273], [5.938, 7.746, 19.525], [7.236, 9.677, 21.786], [7.263, 6.162, 19.69], [4.52, 6.178, 21.972], [10.099, 4.43, 23.793], [9.377, 1.872, 13.516], [2.04, 7.929, 23.738], [5.967, 4.714, 19.255], [9.766, 6.18, 21.978], [1.843, 6.136, 19.556], [6.976, 9.597, 19.651], [3.139, 0.924, 20.219], [3.406, 4.427, 22.256], [5.385, 7.048, 16.818], [2.718, 3.988, 11.218], [1.993, 2.678, 21.774], [2.154, 1.36, 15.568], [2.04, 4.423, 23.731], [4.318, 8.139, 18.152], [3.408, 0.926, 22.257], [8.654, 4.428, 22.271], [10.1, 0.928, 23.791], [9.769, 2.68, 21.979], [0.745, 9.674, 23.363], [8.445, 7.931, 20.12], [8.657, 0.927, 22.268], [2.04, 0.924, 23.727], [8.64, 4.248, 15.914], [9.724, 7.928, 18.318], [1.99, 6.182, 21.778], [10.097, 7.924, 23.795], [7.242, 2.682, 21.784], [9.063, 6.841, 14.198], [5.709, 2.557, 18.126], [4.102, 2.685, 13.102], [2.15, 6.432, 15.958], [5.923, 0.916, 20.066], [2.338, 3.212, 15.504], [6.008, 7.207, 15.161], [5.234, 0.311, 13.71], [9.792, 8.298, 16.328], [3.176, 9.942, 18.218], [8.652, 4.299, 12.923], [9.991, 0.977, 16.37], [1.107, 7.227, 14.515], [4.706, 7.951, 14.16], [7.601, 4.156, 14.435], [4.26, 7.69, 11.352], [8.184, 0.214, 13.084], [3.796, 4.013, 16.258], [0.904, 10.206, 15.811], [3.087, 2.52, 18.252], [0.934, 3.901, 16.41], [-0.048, 6.643, 12.658], [4.839, 9.18, 12.801], [6.48, 5.537, 14.606]]}, "run_times": ["melt and quench of 2 cells with the learned potential PET-MAD, 64 runs (168 atoms): 2,137 to 4,847 s each on 4 vCPUs (AMD EPYC, Intel Xeon).", "r²SCAN relaxation, 127 runs (168 atoms): 443 to 2,405 s each on 16 vCPUs (AMD EPYC, Intel Xeon).", "HSE06 single point, 4 runs (168 atoms): 873 to 1,854 s each on 16 vCPUs (AMD EPYC, Intel Xeon)."]}